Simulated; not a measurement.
{"formula": "TbMoO4Cl", "space_group": "C2/m", "property": "Bader charges", "method": {"name": "r²SCAN, with Bader's analysis of the density", "program": "our DFT code", "known_error": "In our tests on ten compounds of lanthanides with 4f in the core, our DFT code's charge on the lanthanide was 0.03 to 0.08 e higher than VASP's, and no other element's differed by more."}, "notes": ["Sites are numbered by element in the order of the structure's list, and are given only where an element's atoms differ by 0.05 e or more.", "A Bader charge is not an oxidation state: in a salt it's usually smaller, and in an alloy it also counts how the atoms share the space.", "Our own script averages the atoms' charges, and gives any maximum of the density on a bond between two like atoms of a non-metal or metalloid to those atoms.", "The remaining notes are on the crystal's structure and ground state.", "Tb is calculated as trivalent, with its 4f electrons held in the core, so their moment and levels are left out. Its PAW file is pslibrary's, regenerated with an added f projector that was set by agreement with VASP.", "Tb's filled 4f level can really lie above the anions' bands, and narrow the gap greatly.", "The gap in r²SCAN is usually too narrow, unless a real 4f level lies inside it."], "structure": {"cell": {"a": 10.259, "b": 7.26, "c": 6.842, "beta": 107.14}, "sites": [["Tb", "4i", 0.2229, 0, 0.1109], ["Mo", "4i", 0.3626, 0, 0.7317], ["O", "4i", 0.2951, 0, 0.4667], ["O", "4i", 0.4592, 0, 0.2017], ["O", "8j", 0.199, 0.3114, 0.1525], ["Cl", "4i", 0.0095, 0, 0.7632]], "relaxed_in": "r²SCAN", "starting_structure": "a calculated one from the Materials Project"}, "values": {"mean_charges_e": {"Tb": 2.27, "Mo": 2.77, "O": -1.08, "Cl": -0.74}, "charges_of_unlike_sites_e": {"O1": -1.02, "O2": -1.05, "O3": -1.12}, "mean_basin_volumes_Å3": {"Tb": 13.9, "Mo": 11.0, "O": 16.1, "Cl": 30.8}}, "ground_state": {"method": "r²SCAN", "program": "our DFT code", "energy_above_hull_meV_per_atom": 0, "magnetic_order_without_4f_moments": "none"}, "run_times": {"this_property": ["Our DFT code, r²SCAN single point with Bader charges (14 atoms, 180 k-points): 10 s on 16 vCPUs (AMD EPYC)."]}}